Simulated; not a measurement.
{"formula": "KCdClF2", "space_group": "P4/mmm", "property": "refractive index and optical absorption", "method": {"name": "r²SCAN by independent particles, moved to HSE06's gap, without excitons, local fields, phonons or spin–orbit coupling", "program": "dft", "known_error": "In our tests on 54 crystals with direct gaps over 1.2 eV, it missed the refractive index measured below the gap by 3% on average, while Abbe numbers were about a quarter too high, and absorption near the edge was often only half the measured."}, "notes": ["The onsets rest on HSE06's gap, which is too narrow in such halides, and leave out excitons, which lower a real edge and so take back part of that error. In our tests on five, that gap lay from 1.5 eV under the measured edge of absorption to 0.3 above it.", "The remaining notes are on the crystal's structure and ground state.", "The gap of a halide in r²SCAN is typically 25 to 35% too narrow, by our tests."], "structure": {"cell": {"a": 4.417, "c": 5.21}, "sites": [["K", "1a", 0, 0, 0], ["Cd", "1d", 0.5, 0.5, 0.5], ["Cl", "1c", 0.5, 0.5, 0], ["F", "2e", 0, 0.5, 0.5]], "relaxed_in": "r²SCAN", "starting_structure": "a calculated one from the Alexandria database"}, "values": {"refractive_index_at_long_wavelengths": 1.58, "electronic_permittivity": 2.48, "refractive_index_at_589_nm": 1.59, "refractive_index_at_589_nm_by_polarisation": {"across c": 1.57, "along c": 1.64}, "birefringence_at_long_wavelengths": 0.065, "birefringence_at_589_nm": 0.071, "abbe_number": 50, "onset_of_direct_absorption_at_1_per_μm_eV": 5.76, "onset_above_band_gap_eV": 1.14, "onset_of_direct_absorption_at_10_per_μm_eV": 6.42, "direct_absorption_at_589_nm_per_μm": 0, "efficiency_of_an_ideal_solar_cell_0.5_μm_thick_by_direct_absorption_percent": 0.0}, "ground_state": {"method": "r²SCAN", "program": "dft", "energy_above_hull_meV_per_atom": 77, "magnetic_order": "none"}, "notes_on_the_results": {"notes": ["Every transition is moved up by 0.92 eV, which makes the least direct gap 5.71 eV, as in HSE06. The band gap in HSE06 is 4.63 eV, and without phonons nothing is absorbed between the two.", "The transition across r²SCAN's least direct gap, at Γ, is allowed: its Kane energy 2|p|²/m is 1.13 eV, as a mean over polarisations (1.7 across c and 0.00 along c). That is summed over the 2 transitions within about 0.03 eV of the lowest. Another strong transition lies only 0.05 eV higher, and isn't counted.", "The polarisations' onsets lie close together: their spread, from where one reaches 1 per μm to where all do, is 0.02 eV.", "Up to 13 eV, the mean ε₂, smoothed by 0.1 eV, has peaks of 2.2 at 8.0 eV, 2.4 at 10.0 eV and 3.2 at 11.9 eV."]}, "run_times": {"this_property": ["HSE06 single point with band energies (5 atoms, 54 k-points, bands at 2 k-points): 12 s on 16 vCPUs (Intel Xeon).", "r²SCAN single point with independent-particle optics (5 atoms, 150 k-points, 75-point k-mesh for the optics, 46 bands, k·p interpolation between the k-points): 17 s on 4 vCPUs (Intel Xeon).", "r²SCAN single point with independent-particle optics (5 atoms, 150 k-points, 1 k-point for the optics, 13 empty bands): 6 s on 4 vCPUs (Intel Xeon).", "Together these used 4.7 vCPU-minutes."]}}